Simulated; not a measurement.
{"formula": "Be4B", "space_group": "P4/nmm", "property": "relaxed structure and ground state", "method": {"name": "revPBE", "program": "dft", "in_general": "The crystal is relaxed with density functional theory in a plane-wave PAW code, using revPBE, a GGA functional, with spin. DFT starts from a learned potential's guess (PET-MAD or PET-OMat) where that lies near the starting structure, and from the starting structure too where the guess goes far. A few collinear magnetic orders are tried wherever a moment survives, and the relaxation keeps the starting symmetry unless such an order lowers it. All this is at 0 K, for perfectly ordered crystals, without zero-point energy, spin–orbit coupling, a Hubbard U or long-range dispersion forces."}, "values": {"volume_Å3_per_atom": 8.0, "density_g_per_cm3": 1.94, "formation_energy_eV_per_atom": -0.015, "band_gap_eV": 0.0, "magnetic_order": "none"}, "structure": {"origin_choice": 2, "cell": {"a": 3.37, "c": 7.05}, "sites": [["Be", "2a", 0.75, 0.25, 0], ["Be", "2c", 0.25, 0.25, 0.4812], ["Be", "4f", 0.75, 0.25, 0.3045], ["B", "2c", 0.25, 0.25, 0.169]], "relaxed_in": "revPBE", "starting_structure": "a measured one from the Crystallography Open Database", "before_relaxation": {"space_group": "P4/nmm", "origin_choice": 2, "cell": {"a": 3.369, "c": 7.05}, "sites": [["Be", "2a", 0.75, 0.25, 0], ["Be", "2c", 0.25, 0.25, 0.481], ["Be", "4f", 0.75, 0.25, 0.304], ["B", "2c", 0.25, 0.25, 0.169]]}}, "measured": ["Measured at an unlisted temperature: a = 3.369 Å and c = 7.050 Å (Becher and Schäfer, Zeitschrift für anorganische und allgemeine Chemie, 1962; COD 1511458). The relaxed volume is 0.1% larger. In the measured cell, the relaxed fractional coordinates put every atom within 0.01 Å of its measured place."], "notes_on_the_results": {"notes": ["Relaxed Be₄B: space group P4/nmm, 10 atoms in the primitive cell, 8.00 Å³ per atom, 1.94 g/cm³", "Neighbours: Be1 has 4 B at 2.06 Å and 6 Be (2 at 2.15 and 4 at 2.38 Å) [BeB₄ tetrahedron]. Be2 has 12 Be (4 at 2.10, 4 at 2.26 and 4 at 2.40 Å) and 1 B at 2.20 Å. Be3 has 2 B at 1.94 Å and 9 Be at 2.10 to 2.38 Å. B has 9 Be (4 at 1.94, 4 at 2.06 and 1 at 2.20 Å).", "Formation energy: −0.015 eV per atom, from hcp Be (space group P6_3/mmc) and α-rhombohedral B (space group R-3m).", "Magnetism: no moments survive from a start with parallel spins.", "Band gap (revPBE): none, so it is a metal. The density of states at the Fermi level, averaged over about 0.1 eV, is 0.09 per eV per atom."]}, "run_times": {"this_calculation": ["revPBE single point, 4 runs (10 atoms): from 5 s (384 k-points, spin-polarised, light settings) to 8 s (128 k-points, spin-polarised) on 4 vCPUs (Intel Xeon), summing to 25 s.", "revPBE relaxation (10 atoms, 486 k-points, 8 steps): 10 s on 4 vCPUs (Intel Xeon).", "revPBE relaxation (10 atoms, 1,152 k-points, 6 steps): 4 s on 16 vCPUs (AMD EPYC).", "revPBE single point with band energies (10 atoms, 512 k-points, bands at 256 k-points): 8 s on 4 vCPUs (Intel Xeon).", "Together these used 3.9 vCPU-minutes."]}}